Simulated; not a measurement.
{"reaction": "AsF3 + H2O → AsF2(OH) + HF", "what": "Exchange of F in arsenic trifluoride with H2O, in the gas", "ligands": {"OH": "hydroxo"}, "about": "Each species is calculated as one uncharged molecule in vacuum, in its lowest form found, whatever its form in a real solid, liquid or vapour. Molecules are chosen to fill series, and some have never been made.", "series": ["Exchange of F in MF3 with H2O, in the gas", "Exchange of X in AsX3 with H2O, in the gas"], "method": {"program": "The DFT code, in Gaussian basis sets, with all electrons and scalar relativity (X2C).", "structures": "Shapes, conformers and spins were searched with the learned potential OrbMol-v2. The lowest few of each spin were then relaxed in PBE0-D3(BJ), which also gave the harmonic vibrations. That used x2c-TZVPPall on C and H, and the energies' basis on other atoms.", "energies": "Single points on those structures, each with a search for lower electronic states, in x2c-TZVPPall (quadruple zeta from K on) with added diffuse functions, and with no counterpoise correction. Open shells are unrestricted, and so is a singlet where that lowers it. Each species has the spin that is lowest in ωB97M-V, which is the main method. ωB97M(2) is a double hybrid.", "CCSD(T)": "On restricted Hartree–Fock orbitals, in x2c-TZVPPall, plus MP2's change on going to x2c-QZVPPall with added diffuse functions. Hf to Hg instead have cc-pwCVTZ-PP and cc-pwCVQZ-PP, with core potentials. The valence is correlated, with any shells just under it, and the rest is frozen. It isn't extrapolated to a complete basis.", "thermal_terms": "An ideal gas at 1 bar, of rigid rotors with PBE0-D3(BJ)'s unscaled harmonic vibrations. The entropy of modes under about 100 cm⁻¹ is damped by Grimme's formula. Only one conformer counts, so entropies and free energies of floppy molecules are rough. All the methods share these terms, and the spin–orbit shift.", "charges_and_bond_orders": "Intrinsic charges and spin populations come from the DFT code's own form of intrinsic atomic orbitals, and bond orders are Wiberg–Mayer indices in similar orbitals.", "spin_orbit_coupling": "Only degenerate radicals' first-order lowering is counted, from their PBE0 orbitals, or for a free atom from the DFT code's built-in PBE atom."}, "check_against_measurements": "This reaction counts as unchecked, as the check had too few cases like it. On 30 measured exchange enthalpies (nearly all the mean, per ligand, of replacing all of a centre's halides, methyls or hydrides with HF or water), ωB97M-V is off by a mean of 5 kJ/mol (11%), and passes the marks that were set beforehand.", "check_of_the_search": "Of 139 random reactions that were searched again, with 2.5 times the effort and other random starts, 0 of 263 species and 2 of 32 saddles came out over 4 kJ/mol lower. The largest fall in a barrier was 41 kJ/mol (13%). The reaction enthalpies moved by a mean of 0.1 kJ/mol (0.04%). That leaves out 1 whose repeat hadn't ended.", "products_less_reactants": {"enthalpy_at_298_K_kJ_per_mol": {"ωB97M-V": 18.0, "PBE0-D3(BJ)": 15.8, "r²SCAN-D4": 20.3, "ωB97M(2)": 17.0, "CCSD(T)": 13.4}, "agreement": "The 5 values agree on its sign. They span 7 kJ/mol, or 38% of ωB97M-V's.", "its_parts_kJ_per_mol": {"ωB97M-V electronic energy": 19.6, "spin–orbit shift": 0.0, "PBE0-D3(BJ) zero-point energy": -1.8, "heating to 298 K": 0.1}, "PBE0-D3(BJ)_entropy_at_298_K_J_per_mol_K": 1, "ωB97M-V_Gibbs_energy_at_1_bar_kJ_per_mol": {"298 K": 18, "500 K": 17, "700 K": 16}, "D3(BJ)_dispersion's_part_of_PBE0's_value_kJ_per_mol": -1.3}, "barrier": {"path": "One step, in the reactant's spin, in which one molecule of the co-reactant binds to the centre, and passes a hydrogen to the leaving ligand's donor atom. No other mechanism was searched, and one may be faster. Any complex of the two reactants isn't calculated here. Where a Lewis acid meets a base such as NH3 or H2O, the barrier from their complex can be higher by 100 kJ/mol or more.", "search": "It's the lowest found in 16 tries with the learned potential OrbMol-v2, refined in PBE0-D3(BJ). It was followed downhill to both sides in PBE0-D3(BJ) too.", "check_against_measurements": "This kind of step is unchecked, as the check had no such case. A check on 9 measured activation energies (of β-hydride elimination from alkyls of B, Al and Ga, and of the decay of SiH4, Si2H6 and GeH4) missed its marks, as only 5 gave a saddle in PBE0. With ωB97M-V added for such saddles, 9 of the same cases give one, and ωB97M-V is off by a mean of 10 kJ/mol (6.3%), and most on Si2H6, whose saddle lies under its products. Its changes between like molecules are 83% off, and too few are clear for a verdict.", "from_the_separate_reactants_to_the_saddle_without_tunnelling": {"enthalpy_at_298_K_kJ_per_mol": {"ωB97M-V": 71.3, "PBE0-D3(BJ)": 66.1, "r²SCAN-D4": 60.3, "ωB97M(2)": 77.3, "CCSD(T)": 81.5}, "agreement": "The 5 values agree on its sign. They span 21 kJ/mol, or 30% of ωB97M-V's.", "its_parts_kJ_per_mol": {"ωB97M-V electronic energy": 73.1, "spin–orbit shift": 0.0, "PBE0-D3(BJ) zero-point energy": 4.2, "heating to 298 K": -6.0}, "PBE0-D3(BJ)_entropy_at_298_K_J_per_mol_K": -144, "ωB97M-V_Gibbs_energy_at_1_bar_kJ_per_mol": {"298 K": 114, "500 K": 144, "700 K": 173}, "D3(BJ)_dispersion's_part_of_PBE0's_value_kJ_per_mol": -4.9}, "saddle_in_PBE0-D3(BJ)": {"imaginary_wavenumber_cm⁻¹": 396, "breaking": [{"bond": "O–H", "length_Å": 1.067, "order": 0.56}, {"bond": "As–F", "length_Å": 2.075, "order": 0.34}], "forming": [{"bond": "F–H", "length_Å": 1.344, "order": 0.24}, {"bond": "As–O", "length_Å": 1.96, "order": 0.54}], "moving_hydrogen's_intrinsic_charge_e": 0.43, "centre's_intrinsic_charge_e": 1.51, "atoms_Å": "As 0.000 0.000 0.000; F 1.743 0.125 -0.267; F -0.093 -1.292 -1.128; F -1.646 -0.890 0.898; O 0.470 -1.107 1.548; H -0.567 -1.360 1.547; H 1.064 -1.826 1.304"}}, "rates": {"method": "Transition-state theory for this one path, with no tunnelling or recrossing, for a free precursor molecule in 100 Pa of the co-reactant. It's capped where the step or its reverse would outrun the collisions of hard spheres 5 Å across. Where the two bind by over about 90 kJ/mol, most of the precursor can be held as their complex, and reacts more slowly than this. It's the forward rate alone, in the high-pressure limit, so a small molecule at a reactor's pressure can be far slower, and a surface far faster. The rates aren't checked against measurements, and an error of 10 kJ/mol changes one 8-fold at 300 °C. The methods share their entropies, whose error can be tenfold too, and isn't in the spread.", "200 °C": {"log10_of_the_rate_per_s": {"ωB97M-V": -5.4, "PBE0-D3(BJ)": -4.9, "r²SCAN-D4": -4.2, "ωB97M(2)": -6.1, "CCSD(T)": -6.6}, "spread_across_methods_in_powers_of_ten": 2.3, "in_ωB97M-V": {"set_by": "the saddle", "ΔH_kJ_per_mol": 71, "log10_of_the_prefactor_of_exp(−ΔH/RT)_per_s": 2.4}}, "300 °C": {"log10_of_the_rate_per_s": {"ωB97M-V": -4.0, "PBE0-D3(BJ)": -3.5, "r²SCAN-D4": -3.0, "ωB97M(2)": -4.5, "CCSD(T)": -4.9}, "spread_across_methods_in_powers_of_ten": 1.9, "in_ωB97M-V": {"set_by": "the saddle", "ΔH_kJ_per_mol": 71, "log10_of_the_prefactor_of_exp(−ΔH/RT)_per_s": 2.5}}, "400 °C": {"log10_of_the_rate_per_s": {"ωB97M-V": -3.0, "PBE0-D3(BJ)": -2.6, "r²SCAN-D4": -2.1, "ωB97M(2)": -3.4, "CCSD(T)": -3.8}, "spread_across_methods_in_powers_of_ten": 1.7, "in_ωB97M-V": {"set_by": "the saddle", "ΔH_kJ_per_mol": 71, "log10_of_the_prefactor_of_exp(−ΔH/RT)_per_s": 2.6}}}, "species": [{"species": "AsF3", "name": "arsenic trifluoride", "formula": "AsF3", "spin": "singlet", "starts_relaxed": {"by the learned potential": 16, "by DFT, until clearly higher": 3}, "in_PBE0-D3(BJ)": {"bonds_to_the_centre": [{"ligand": "F", "count": 3, "distances_Å": {"As–F": 1.715}, "bond_order": 0.73, "relaxed_force_constant_N_per_m": 446, "ligand's_intrinsic_charge_e": -0.52}], "angles_degrees": {"F–As–F": [96]}, "centre's_charge_e": {"intrinsic": 1.55, "Bader": 2.06}, "dipole_moment_D": 2.54, "highest_filled_level_eV": -10.06, "orbital_gap_eV": 8.92, "zero_point_energy_kJ_per_mol": 17.8, "entropy_at_298_K_J_per_mol_K": 289, "strongest_harmonic_infrared_bands_[cm⁻¹,km/mol]": [[256, 9], [329, 22], [696, 269], [738, 75]], "atoms_Å": "As 0.000 0.000 0.000; F 1.217 -0.886 -0.822; F -0.931 0.366 -1.393; F -0.922 -1.363 0.482"}}, {"species": "H2O", "name": "water", "formula": "H2O", "smiles": "O", "spin": "singlet"}, {"species": "AsF2(OH)", "name": "difluoro(hydroxy)arsine", "formula": "HAsF2O", "spin": "singlet", "starts_relaxed": {"by the learned potential": 24, "by DFT, until clearly higher": 3}, "in_PBE0-D3(BJ)": {"bonds_to_the_centre": [{"ligand": "F", "count": 2, "distances_Å": {"As–F": 1.733}, "bond_order": 0.69, "relaxed_force_constant_N_per_m": 409, "ligand's_intrinsic_charge_e": -0.53}, {"ligand": "OH", "count": 1, "distances_Å": {"As–O": 1.742}, "bond_order": 0.92, "relaxed_force_constant_N_per_m": 416, "ligand's_intrinsic_charge_e": -0.39}], "angles_degrees": {"F–As–F": [94], "F–As–O": [98]}, "centre's_charge_e": {"intrinsic": 1.46, "Bader": 1.99}, "dipole_moment_D": 1.08, "highest_filled_level_eV": -9.58, "orbital_gap_eV": 8.78, "zero_point_energy_kJ_per_mol": 47.9, "entropy_at_298_K_J_per_mol_K": 306, "strongest_harmonic_infrared_bands_[cm⁻¹,km/mol]": [[346, 99], [663, 135], [686, 122], [739, 102], [3837, 96]], "atoms_Å": "As 0.000 0.000 0.000; F -1.717 0.206 -0.112; F 0.100 -0.917 -1.467; O 0.023 -1.326 1.129; H -0.590 -2.032 0.894"}}, {"species": "HF", "name": "hydrogen fluoride", "formula": "HF", "smiles": "F", "spin": "singlet"}], "run_times": ["search over shapes, conformers and spins, with the learned potential OrbMol-v2, 4 runs (2 to 5 atoms): 10 to 28 s each on 4 vCPUs (AMD EPYC).", "PBE0-D3(BJ) relaxations and vibrations, in the DFT code, 4 runs (2 to 5 atoms): 4 to 100 s each on 4 vCPUs (AMD EPYC).", "single points in four functionals, with PBE0's charges and bond orders, in the DFT code, 5 runs (2 to 7 atoms): 9 to 56 s each on 4 vCPUs (AMD EPYC).", "CCSD(T) in a triple-zeta basis, and MP2 in a quadruple-zeta one, in the DFT code, 3 runs (4 to 7 atoms): 16 to 40 s each on 8 vCPUs (AMD EPYC).", "CCSD(T) in a triple-zeta basis, and MP2 in a quadruple-zeta one, in the DFT code, 2 runs (2 to 3 atoms): 3 s each on 4 vCPUs (AMD EPYC).", "search for the saddle point, with the learned potential OrbMol-v2 (7 atoms): 97 s on 4 vCPUs (AMD EPYC).", "PBE0-D3(BJ) saddle search and vibrations, in the DFT code (7 atoms): 249 s on 4 vCPUs (AMD EPYC)."]}